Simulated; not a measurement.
{"formula": "CoInTeO6", "space_group": "P312", "property": "orbital make-up of the electronic states", "method": {"name": "r²SCAN+U (U = 2.3 eV on Co), with Löwdin's projections of the states", "program": "our DFT code", "known_error": "In our tests on eleven compounds of Cr to Ni, VASP's U, which acts on other orbitals than our DFT code's, gave the d states 1 to 9 points more of the valence edge, in one made the lowest empty state another band's, and moved the d states' centre up by up to 0.4 eV and the anion's p down by up to 0.6 in the five where those were compared, while another choice of orbitals often changes a share by 10 to 60% of itself."}, "notes": ["Our DFT code projects the states on free atoms' orbitals, made orthogonal by Löwdin's method, and our own script averages over energy, so counts and shares are approximate.", "A shell's centre is the mean energy of the middle 80% of its filled states, over all its element's atoms, and its marks are the means around their 10% and 90% points. Its count includes its share of the bonds, so a formally empty shell has one too.", "What a shell has below the lowest energy that is counted, as in the 2s bands of N, O and F, is left out, so its count can be short.", "Energies are from the valence-band top, and states are counted down to −12 eV, or −17 for In 5s and Te 5s. A shell may have gaps between its marks, so its centre is a mean and needn't be a level. Weight in a distant band can pull a mark far out, and the centre too.", "The U lowers the filled states of the shell that it acts on and raises the empty ones, so these figures depend on its size.", "The shares of the highest filled and the lowest empty state are means over any states that are degenerate with them. Those within 0.3 eV can differ, since a flatter band nearby can outweigh that state.", "The rest of the states lies in shells that aren't named, such as most elements' outer s, or in no orbital, as between the atoms. Most metals' empty p shells aren't projected on, so their neighbours' counts and shares take in part of that weight.", "These states are calculated without spin–orbit coupling, which would split In 5p and Te 5p.", "The remaining notes are on the crystal's structure and ground state.", "In a compound of low-spin Fe, Co or Ni without moments, the gap in r²SCAN+U can be too wide as well as too narrow."], "structure": {"cell": {"a": 4.982, "c": 4.623}, "sites": [["Co", "1a", 0, 0, 0], ["In", "1d", "1/3", "2/3", 0.5], ["Te", "1e", "2/3", "1/3", 0], ["O", "6l", 0.3301, 0.0239, 0.7729]], "relaxed_in": "r²SCAN+U (U = 2.3 eV on Co)", "starting_structure": "a guess, made by putting other elements into another crystal's structure, and relaxing or resizing it with learned potentials"}, "values": {"filled_shells": {"Co 3d": {"electrons_per_atom": 7.1, "centre_eV": -2.09, "lower_mark_eV": -4.7, "upper_mark_eV": -0.3}, "In 5s": {"electrons_per_atom": 0.5, "centre_eV": -5.77, "lower_mark_eV": -7.9, "upper_mark_eV": -3.0}, "In 5p": {"electrons_per_atom": 0.7, "centre_eV": -4.27, "lower_mark_eV": -7.1, "upper_mark_eV": -1.9}, "Te 5s": {"electrons_per_atom": 0.7, "centre_eV": -9.72, "lower_mark_eV": -10.6, "upper_mark_eV": -6.9}, "Te 5p": {"electrons_per_atom": 1.2, "centre_eV": -5.77, "lower_mark_eV": -6.8, "upper_mark_eV": -3.2}, "O 2p": {"electrons_per_atom": 5.0, "centre_eV": -3.05, "lower_mark_eV": -6.2, "upper_mark_eV": -0.7}}, "shares_within_0.3_eV_of_the_valence_band_top_percent": {"O 2p": 63, "Co 3d": 35, "the rest": 1}, "shares_within_0.3_eV_of_the_conduction_band_bottom_percent": {"In 5s": 27, "O 2p": 25, "Te 5s": 19, "Co 3d": 1, "In 5p": 1, "the rest": 27}, "shares_of_the_highest_filled_state_percent": {"O 2p": 66, "Co 3d": 33, "the rest": 1}, "shares_of_the_lowest_empty_state_percent": {"In 5s": 29, "O 2p": 22, "Te 5s": 19, "Co 3d": 1, "the rest": 29}}, "ground_state": {"method": "r²SCAN+U", "program": "our DFT code", "energy_above_hull_meV_per_atom": 0, "magnetic_order": "none"}, "run_times": {"this_property": ["Our DFT code, r²SCAN+U single point with density of states (9 atoms, 6×6×6 k-mesh, 2,028-point k-mesh for the density of states): 14 s on 16 vCPUs (AMD EPYC)."]}}